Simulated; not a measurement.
{"formula": "MoFe2ZnN", "space_group": "P4/mmm", "property": "orbital make-up of the electronic states", "method": {"name": "r²SCAN, with Löwdin's projections of the states", "program": "our DFT code", "known_error": "In our tests on 61 crystals, our DFT code and VASP agreed within 0.05 eV on a centre and 1 point on a share nine times in ten, but another choice of orbitals often changes a share by 10 to 60% of itself, and typically moves a centre by 0.1 eV, or by 0.3 for an early metal's d and 0.7 for a metal's p."}, "notes": ["Our DFT code projects the states on free atoms' orbitals, made orthogonal by Löwdin's method, and our own script averages over energy, so counts and shares are approximate.", "A shell's centre is the mean energy of the middle 80% of its filled states, over all its element's atoms, and its marks are the means around their 10% and 90% points. Its count includes its share of the bonds, so a formally empty shell has one too.", "What a shell has below the lowest energy that is counted, as in the 2s bands of N, O and F, is left out, so its count can be short.", "In our tests against measurement (in arXiv:1505.05245 and arXiv:2007.11150), r²SCAN put the d states of Zn and Cd 1.6 to 3.2 eV too high.", "Energies are from the Fermi level, and states are counted down to −12 eV, or −17 for Zn 3d. A shell may have gaps between its marks, so its centre is a mean and needn't be a level. Weight in a distant band can pull a mark far out, and the centre too.", "Densities of states are of both spins, and are converged to about 5%, except beside narrow peaks and in dips. Those at the Fermi level are averaged over about 0.1 eV, so beside a steep edge they take in its tail.", "The rest of the states lies in shells that aren't named, such as most elements' outer s, or in no orbital, as between the atoms. Most metals' empty p shells aren't projected on, so their neighbours' counts and shares take in part of that weight.", "The remaining notes are on the crystal's structure and ground state.", "r²SCAN can give a metal moments that are too large, or that the real one lacks, and can choose the wrong order.", "r²SCAN puts the magnetic metals Cr, Fe and Co too low in energy beside many of their compounds, so this crystal's energy above the hull may be too high."], "caution": "The crystal's structure or ground state is in some doubt; see the notes after the results.", "structure": {"cell": {"a": 3.827, "c": 4.068}, "sites": [["Mo", "1a", 0, 0, 0], ["Fe", "2e", 0, 0.5, 0.5], ["Zn", "1c", 0.5, 0.5, 0], ["N", "1b", 0, 0, 0.5]], "relaxed_in": "r²SCAN", "starting_structure": "a calculated one from the Alexandria database"}, "values": {"filled_shells": {"Mo 4d": {"electrons_per_atom": 5.5, "centre_eV": -2.83, "lower_mark_eV": -7.2, "upper_mark_eV": -0.6}, "Fe 3d": {"electrons_per_atom": 6.7, "centre_eV": -2.95, "lower_mark_eV": -5.7, "upper_mark_eV": -0.9}, "Zn 3d": {"electrons_per_atom": 9.9, "centre_eV": -7.45, "lower_mark_eV": -7.6, "upper_mark_eV": -7.1}, "N 2p": {"electrons_per_atom": 4.2, "centre_eV": -7.08, "lower_mark_eV": -8.7, "upper_mark_eV": -3.9}}, "states_at_the_fermi_level_per_eV_per_atom": 0.53, "mean_states_per_eV_per_atom_in_ranges_from_the_fermi_level": {"−1.5 to 0 eV": 0.59, "−0.3 to 0 eV": 0.53, "0 to 0.3 eV": 0.58, "0 to 1.5 eV": 0.74}, "shares_at_the_fermi_level_percent": {"Fe 3d": 52, "Mo 4d": 35, "N 2p": 3, "Zn 3d": 1, "the rest": 9}, "states_at_the_fermi_level_per_eV_per_atom_of_its_element": {"Mo 4d": 0.92, "Fe 3d": 0.68, "Zn 3d": 0.022, "N 2p": 0.088}}, "ground_state": {"method": "r²SCAN", "program": "our DFT code", "energy_above_hull_meV_per_atom": 137, "magnetic_order": "antiferromagnetic"}, "notes_on_the_results": {"notes": ["Within 1.5 eV of the Fermi level the density of states, per eV and atom and averaged over about 0.1 eV, is highest (0.99) at the lower end of that range. Within 1.5 eV of the Fermi level it is lowest (0.28) at −0.65 eV.", "The remaining notes are on the crystal's structure and ground state.", "In its magnetic order, a distortion shifts atoms by up to 0.02 Å, which is averaged out in the structure that is given."]}, "run_times": {"this_property": ["Our DFT code, r²SCAN single point with density of states (20 atoms, 7×7×7 k-mesh, 12×12×12 k-mesh for the density of states, spin-polarised): 59 s on 16 vCPUs (AMD EPYC)."]}}